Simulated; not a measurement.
{"formula": "BiIrS", "space_group": "P2_13", "property": "second-order optical susceptibility", "method": {"name": "r²SCAN perturbation theory to third order, for the electrons at low frequency with the ions held", "program": "The DFT code, with our own scripts for the figures over directions", "known_error": "In our tests on CdTe, ZnGeP₂, GaAs and ZnO, whose gaps in r²SCAN are under 1.5 eV, the largest entries were 1.2, 1.2, 1.35 and 3.2 times those measured with infrared light (ZnO's by Zu et al., arXiv:2304.14532), and a smaller entry was far rougher."}, "notes": ["The response has local fields but no excitons, and keeps r²SCAN's own gap, which is about 1.1 eV on its k-mesh, though a mesh can miss the band edges.", "d is half of χ⁽²⁾, in Voigt's notation with x, y and z along a, b and c. Symmetry, and Kleinman's at low frequency, gives the entries that aren't listed, and all change sign in the inverted crystal.", "A powder's d is Kurtz and Perry's root mean square over orientations, which ignores phase matching. The largest d is a size, without its sign.", "A direction in square brackets is a lattice vector's.", "If spin–orbit coupling, which this response leaves out, makes the real gap narrower than r²SCAN's is without it, the electrons' response is probably larger, and if it closes or inverts the gap these values don't hold.", "The tests that give the known error had no compound of Bi.", "The remaining notes are on the crystal's structure and ground state.", "Without spin–orbit coupling, the gap in r²SCAN of a compound of Pb, Bi or Po can be far wider than the real one, as it is in PbTe and Bi₂Te₃.", "With spin–orbit coupling a gap in r²SCAN is usually too narrow, so it needn't be nearer the real one than the gap without."], "structure": {"cell": {"a": 6.185}, "sites": [["Bi", "4a", 0.3711, 0.3711, 0.3711], ["Ir", "4a", 0.0217, 0.0217, 0.0217], ["S", "4a", 0.6175, 0.6175, 0.6175]], "relaxed_in": "r²SCAN", "starting_structure": "a calculated one from the Materials Project"}, "values": {"powder_d_pm_per_V": 83.7, "largest_d_with_pump_and_harmonic_polarised_alike_pm_per_V": 114, "light_polarised_for_that_d": "along [111]", "d_pm_per_V": {"d14": -99.0}, "refractive_index": 4.404, "miller_ratio_pm_per_V": 0.013}, "ground_state": {"method": "r²SCAN", "program": "dft", "energy_above_hull_meV_per_atom": 0, "magnetic_order": "none"}, "notes_on_the_results": {"notes": ["Miller's ratio is the powder's d over the cube of the mean linear susceptibility. The run bounds its own numerical error at 0.10 pm/V in an entry of d."]}, "run_times": {"this_property": ["r²SCAN DFPT Raman tensors and χ⁽²⁾ with their ground state (12 atoms, 4×4×4 k-mesh, further k-points of its own for the field's response): 2.4 min on 16 vCPUs (AMD EPYC)."]}}